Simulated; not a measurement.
{"formula": "Al4Sb3As", "space_group": "P-43m", "property": "point defect", "of": {"defect": "interstitial H"}, "method": {"name": "HSE06 supercell at one k-point, with the atoms relaxed from where r²SCAN+rVV10 left them after a search in PBEsol, and corrected for its size, with r²SCAN+rVV10's changes of energy in a larger supercell of 96 atoms", "program": "VASP 6.6.1, with our DFT code for the band gap and the permittivities, and pydefect 0.10.1 for the correction", "known_error": "Hydrogen's levels were 0.09 eV from measured ones on average in eight semiconductors; those tests had no larger supercell and no relaxation in the hybrid."}, "notes": ["Charges from +1 to −1 were calculated, in a supercell of 48 atoms whose images lie 10.5 Å apart. There, at one mean-value k-point, away from Γ, VASP relaxed 14 defect structures with PBEsol, and then, with r²SCAN+rVV10, the best at each charge that the defect held. A relaxation stops, often at its first step in the second functional, once it is predicted to gain under 4 meV more in the first or 8 meV in the second, and that gain is counted. One that runs out of steps may have up to 50 meV left. The size correction (after Kumagai and Oba) uses a static permittivity of 11.3.", "Only its likeliest places were calculated, so a lower one may have been missed. Only the nearest neighbours are listed, so longer bonds may be left out.", "The remaining notes are on the crystal's structure and ground state.", "Without spin–orbit coupling, a narrow gap in r²SCAN+rVV10 of a compound of Sb, Te, Hg or Tl can be too wide as well as too narrow.", "With spin–orbit coupling a gap in r²SCAN+rVV10 is usually too narrow, so it needn't be nearer the real one than the gap without."], "structure": {"cell": {"a": 6.035}, "sites": [["Al", "4e", 0.2402, 0.2402, 0.2402], ["Sb", "3c", 0, 0.5, 0.5], ["As", "1a", 0, 0, 0]], "relaxed_in": "r²SCAN+rVV10", "starting_structure": "an ordered model of a disordered alloy, made by putting other elements into a structure from the Materials Project or the Crystallography Open Database and relaxing it with the learned potential PET-OMat"}, "values": {"host_band_gap_eV": 1.44, "stable_charges": [1, -1], "transition_levels": [{"charges": "+1/-1", "above_valence_band_eV": 0.71, "below_conduction_band_eV": 0.73}]}, "ground_state": {"method": "r²SCAN+rVV10", "program": "our DFT code", "energy_above_hull_meV_per_atom": 25, "magnetic_order": "none"}, "notes_on_the_results": {"notes": ["VASP then relaxed the perfect cell and three of the defect's structures in HSE06, on the same lattice but without dispersion forces. The perfect cell's atoms moved by up to 0.01 Å, which gained 0.01 eV, and the defect's structures were given the same moves beforehand. The valence-band top is the perfect cell's highest level, moved by r²SCAN's step from its k-point to the true top. The gap of 1.44 eV is HSE06's by our DFT code on r²SCAN's structure, plus the 0.02 eV by which relaxing widened it at the cell's k-point. These values leave out spin–orbit coupling, which narrows the ground state's gap by 0.18 eV.", "With r²SCAN+rVV10, VASP also relaxed the states that are stable or nearly so in a larger supercell, of 96 atoms whose images lie 14.8 Å apart, and corrected them likewise. That changed their energies by −0.01 eV at +1, +0.05 eV at 0 and −0.05 eV at −1. HSE06 wasn't run in that cell, and its energies at those charges are given the same changes.", "As the Fermi level rises through the gap, the defect's charge goes from +1 to −1. (+1/−1) lies 0.71 eV above the valence-band top and 0.73 eV below the conduction-band bottom. It takes more than one electron at once (negative U), and there the charge 0 lies 0.52 eV higher.", "Counting from the valence-band top, the study from r²SCAN+rVV10's energies, in HSE06's gap of 1.42 eV on r²SCAN's structure, has (+1/−1) at 0.56 eV.", "At a charge of +1, it has 1 As at 1.57 Å. At a charge of −1, it has 2 Al at 1.84 to 1.89 Å.", "The defect's own relaxation in HSE06 gained 0.01 eV at +1, 0.00 eV at 0 and 0.01 eV at −1.", "From H₂ gas at 1000 K and 1 bar, whatever else that would form, H⁺ costs 1.25 eV with the Fermi level at the valence-band top."]}, "run_times": {"this_property": ["Our DFT code, r²SCAN single point, 2 runs (8 atoms): 6 s (54 k-points) and 7 s (256 k-points) on 4 vCPUs (AMD EPYC).", "Our DFT code, r²SCAN single point with band energies, 3 runs (8 atoms): from 5 s (54 k-points, bands at 4 k-points) to 6 s (5×5×5 k-mesh, bands at 4 k-points) on 4 vCPUs (AMD EPYC), summing to 17 s.", "Our DFT code, HSE06 single point with band energies (8 atoms, 5×5×5 k-mesh, bands at 1 k-point): 32 s on 16 vCPUs (AMD EPYC).", "Our DFT code, r²SCAN DFPT Γ-point phonons, permittivity and Born charges with their ground state (8 atoms, 5×5×5 k-mesh, 5×5×5 k-mesh for the density and further k-points of its own for the field's response): 25 s on 16 vCPUs (AMD EPYC).", "pydefect, finite-size charge corrections, 20 runs: 2 to 3 s each on 4 vCPUs, summing to 42 s.", "Its runs, timed or not, include those on the perfect crystal, and the semilocal search for the defect's structures."]}}